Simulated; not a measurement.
{"material": "amorphous SiO₂/largely crystalline HfO₂ with an oxide layer of 75% Mg and 25% Ta", "family": "dipole layers between amorphous silica and largely crystalline hafnia", "design": {"dopant": "Mg", "codopant": "Ta", "share": 25}, "added_cations_1e14_per_cm2": {"Mg": 5.44, "Ta": 1.81}, "method": "Learned potentials made this structure. NEP89 quenched the two films, and PET-MAD relaxed them, and then, with every mass set to 25 u, melted the middle of the stack at 5000 K, held it at 3200 K for 4.5 ps, cooled it to 1400 K in 9 ps and then to 100 K, and relaxed it. r²SCAN at 500 eV (PAW, Γ point, dipole correction) then relaxed it for up to 12 steps, towards 0.12 eV/Å. Atoms tagged 0 stayed where the potentials put them, and those tagged 2 moved as one body. The undoped stacks' and crystalline oxides' values were calculated beforehand in the DFT code, with the same PAW files. A threshold shift is the vacuum step of a blank, which is the same stack with a layer of HfO₂, less this stack's.", "check_against_measurements": "This method missed its check: for six elements, differences between mean shifts were 0.32 V off, where 0.25 was allowed and predicting no change gives 0.44. That supports a large change's direction, and not its size. The other quantities are unchecked.", "limits": "There is no silicon channel, gate metal or fixed charge, and the layer was put at the interface by hand. The potentials have no explicit long-range electrostatics. PET-MAD's energies favour large dipoles more than r²SCAN's do, so it probably exaggerates differences between layers. The slab's free faces can set its gap. The melt's height is fixed by an assumed volume for each oxide, which the added thickness mostly repeats.", "note": "This is one small glass. Its step scatters from glass to glass by 0.6 to 1.2 V, depending on the layer, so only the mean of many is a prediction. A state's shares are as the DFT code divides it among the atoms, and another division would give other shares.", "zero_of_the_shifts": "The blank only adds HfO₂ to HfO₂, which should shift nothing, yet its vacuum step lies 0.26 ± 0.05 V from that of the stack with no layer, for an unknown cause. So the zero of these shifts is unsure by about that much, and those from the blank were mostly more negative than the measured ones.", "threshold_shift_of_all_cells_V": {"mean": -0.267, "standard_error": 0.081, "cells": 128, "mean_from_the_stack_with_no_layer": -0.003}, "r2SCAN": {"vacuum_step_hafnia_less_silica_eV": 0.602, "slab_gap_eV": 2.779, "highest_filled_state_shares": {"O": 0.95, "Si": 0.0, "Hf": 0.05, "Mg": 0.0, "Ta": 0.0}, "lowest_empty_state_shares": {"O": 0.55, "Si": 0.44, "Hf": 0.0, "Mg": 0.0, "Ta": 0.0}, "threshold_shift_V": -1.831, "largest_force_left_eV_per_angstrom": 0.318, "dopants": {"Mg": {"effective_coordination_number": 4.4, "oxygen_bond_angstrom": 2.029, "share_of_its_oxygens_on_Si": 0.26, "share_of_its_oxygens_on_Hf": 0.74}, "Ta": {"effective_coordination_number": 5.08, "oxygen_bond_angstrom": 1.939, "share_of_its_oxygens_on_Si": 0.09, "share_of_its_oxygens_on_Hf": 0.73}}, "Si_O_Si_bridges": 43, "oxygens_on_one_Si": 9, "O_O_bonds": 0}, "structure_from_the_learned_potentials": {"cell_angstrom": [10.5, 10.5, 28.0], "elements": "O Si O O Si Si O O O O O Si O Si O Si O O Si O O O O Si Si O Si O Si O Si O O O Si Si O O Si O O O Si O Si O Si Si Si O O O Si Si O O O Si O O O O O O O Si O O O O O O O O O Hf Hf O O O O O O O O Hf O O O O O O O Hf O O O O O O Hf Hf O O O O Hf O Hf Hf O O O Hf Hf O O O O Hf O O O Hf O Hf O O O Hf Hf Hf O Hf O Hf O Hf Hf Hf Hf O O Hf Mg O Ta Mg O O O O O Mg Ta O Mg O O O Mg O Mg", "tags": "1000001100100110001011011011110010101011100100010011000011100010000010102122111222221221122212122111122111111221111212211121222222222211112211111111111111111111111", "positions_angstrom": [[8.464, 9.344, 9.482], [5.124, 1.172, 6.072], [5.323, 3.706, 8.41], [8.865, 1.651, 5.775], [7.66, 2.62, 6.294], [10.136, 1.412, 6.745], [8.646, 2.51, 12.353], [4.296, 0.274, 10.173], [8.237, 4.099, 6.042], [4.528, 6.225, 8.416], [9.444, 0.757, 14.261], [8.641, 9.618, 7.902], [7.549, 8.554, 5.05], [1.799, 0.658, 11.744], [2.096, 4.571, 11.917], [0.167, 6.698, 8.436], [8.772, 8.165, 7.2], [3.753, 8.69, 8.877], [3.091, 10.125, 9.311], [9.89, 0.076, 7.624], [8.6, 3.508, 9.956], [5.42, 1.177, 12.543], [0.75, 8.021, 7.64], [9.614, 6.807, 11.508], [2.647, 10.069, 14.594], [2.434, 0.303, 7.936], [7.33, 8.624, 10.412], [10.452, 7.392, 12.684], [2.228, 3.481, 10.749], [3.219, 4.109, 9.667], [5.025, 7.752, 8.461], [9.002, 6.321, 5.232], [6.306, 1.758, 10.101], [10.246, 2.674, 7.774], [9.885, 1.928, 13.262], [6.013, 2.256, 8.607], [10.349, 3.214, 14.114], [3.163, 4.462, 7.013], [9.948, 3.209, 9.232], [9.283, 5.203, 11.71], [6.558, 9.779, 11.207], [3.552, 1.296, 5.692], [1.809, 5.321, 6.711], [2.625, 2.041, 11.334], [9.44, 5.14, 6.26], [1.423, 5.681, 8.264], [2.34, 0.419, 6.326], [8.318, 3.91, 11.61], [8.935, 7.883, 5.592], [7.305, 10.165, 7.178], [1.848, 10.217, 10.393], [6.862, 4.266, 12.155], [4.047, 4.688, 8.405], [1.264, 8.144, 6.091], [5.156, 1.198, 7.71], [0.493, 4.634, 5.99], [6.263, 7.836, 9.49], [5.609, 0.62, 11.084], [0.342, 1.27, 12.109], [9.471, 5.82, 7.738], [0.996, 1.225, 5.92], [10.416, 8.448, 5.187], [8.026, 7.49, 11.411], [2.024, 6.709, 5.844], [6.22, 2.295, 5.582], [6.49, 9.203, 6.129], [7.465, 2.416, 7.898], [5.609, 8.139, 6.985], [10.248, 6.954, 9.969], [2.268, 9.375, 5.804], [0.736, 3.353, 10.07], [5.518, 10.246, 5.395], [4.567, 5.183, 22.9], [2.999, 3.168, 17.365], [7.051, 10.432, 21.132], [8.526, 3.432, 22.519], [1.692, 8.996, 17.857], [5.691, 8.589, 19.333], [3.354, 5.252, 18.956], [1.801, 3.429, 21.133], [4.569, 8.681, 22.896], [7.048, 3.433, 21.136], [9.774, 3.44, 20.932], [4.569, 1.682, 22.897], [4.414, 4.051, 13.826], [5.936, 5.183, 21.426], [4.526, 10.434, 20.939], [2.786, 0.338, 18.036], [5.796, 7.026, 14.431], [1.801, 6.928, 21.135], [2.127, 1.677, 22.947], [9.821, 1.684, 22.885], [5.601, 3.659, 17.239], [0.688, 5.179, 21.418], [9.096, 5.198, 17.645], [7.381, 8.683, 22.947], [2.126, 5.176, 22.948], [0.405, 1.758, 19.111], [2.738, 6.774, 13.862], [5.454, 1.691, 19.151], [9.595, 4.483, 15.476], [0.691, 8.678, 21.416], [4.523, 6.934, 20.941], [5.952, 5.072, 19.257], [3.094, 8.771, 19.362], [7.292, 9.405, 15.221], [4.638, 10.209, 18.739], [2.361, 1.003, 15.325], [7.584, 7.387, 15.459], [0.691, 1.678, 21.415], [7.382, 1.681, 22.946], [0.688, 5.688, 15.722], [5.985, 1.983, 15.215], [1.587, 1.618, 17.083], [4.429, 3.603, 18.889], [2.127, 8.68, 22.947], [5.575, 0.22, 17.052], [7.05, 6.932, 21.137], [1.804, 10.429, 21.13], [9.119, 10.116, 15.812], [6.796, 6.52, 17.042], [4.364, 8.273, 17.141], [9.82, 5.184, 22.892], [9.886, 3.515, 18.814], [9.821, 8.68, 22.887], [8.527, 6.93, 22.52], [4.521, 3.437, 20.941], [9.774, 6.933, 20.931], [7.379, 5.182, 22.95], [3.272, 3.428, 22.525], [8.527, 10.43, 22.517], [5.938, 1.681, 21.425], [9.777, 10.432, 20.931], [3.274, 10.428, 22.523], [0.35, 8.927, 19.214], [6.739, 1.83, 17.156], [0.335, 10.469, 17.002], [1.853, 5.152, 17.371], [3.273, 6.928, 22.525], [5.939, 8.682, 21.425], [4.033, 7.438, 15.396], [7.879, 3.101, 18.644], [0.748, 4.904, 19.175], [4.113, 7.172, 18.861], [9.767, 0.068, 18.919], [7.815, 3.641, 16.146], [7.255, 4.796, 17.718], [4.328, 3.7, 15.761], [2.288, 10.303, 13.007], [1.9, 8.816, 15.39], [4.771, 6.147, 11.864], [2.094, 7.072, 17.725], [9.517, 8.168, 15.68], [6.561, 6.144, 12.744], [3.5, 5.399, 12.887], [4.16, 9.481, 14.6], [5.985, 2.799, 13.394], [3.616, 5.563, 16.159], [8.4, 5.848, 14.483], [8.351, 0.582, 17.431], [5.693, 0.048, 15.001], [0.341, 3.316, 16.934], [0.633, 7.363, 14.558]]}, "structure_after_r2SCAN": {"cell_angstrom": [10.5, 10.5, 28.0], "elements": "O Si O O Si Si O O O O O Si O Si O Si O O Si O O O O Si Si O Si O Si O Si O O O Si Si O O Si O O O Si O Si O Si Si Si O O O Si Si O O O Si O O O O O O O Si O O O O O O O O O Hf Hf O O O O O O O O Hf O O O O O O O Hf O O O O O O Hf Hf O O O O Hf O Hf Hf O O O Hf Hf O O O O Hf O O O Hf O Hf O O O Hf Hf Hf O Hf O Hf O Hf Hf Hf Hf O O Hf Mg O Ta Mg O O O O O Mg Ta O Mg O O O Mg O Mg", "tags": "1000001100100110001011011011110010101011100100010011000011100010000010102122111222221221122212122111122111111221111212211121222222222211112211111111111111111111111", "positions_angstrom": [[8.451, 9.403, 9.479], [5.124, 1.172, 6.072], [5.323, 3.706, 8.41], [8.865, 1.651, 5.775], [7.66, 2.62, 6.294], [10.136, 1.412, 6.745], [8.467, 2.735, 12.282], [4.258, 0.283, 10.193], [8.237, 4.099, 6.042], [4.528, 6.225, 8.416], [9.631, 0.983, 13.978], [8.641, 9.618, 7.902], [7.549, 8.554, 5.05], [1.649, 0.873, 11.512], [2.053, 4.751, 11.984], [0.167, 6.698, 8.436], [8.772, 8.165, 7.2], [3.753, 8.69, 8.877], [3.077, 10.124, 9.305], [9.89, 0.076, 7.624], [8.621, 3.625, 9.854], [5.48, 1.229, 12.513], [0.75, 8.021, 7.64], [9.599, 6.93, 11.45], [2.742, 10.534, 14.311], [2.434, 0.303, 7.936], [7.315, 8.668, 10.384], [10.424, 7.66, 12.531], [2.215, 3.714, 10.79], [3.255, 4.251, 9.712], [5.025, 7.752, 8.461], [9.002, 6.321, 5.232], [6.295, 1.751, 10.09], [10.246, 2.674, 7.774], [9.866, 2.183, 12.971], [6.013, 2.256, 8.607], [10.439, 3.485, 13.71], [3.163, 4.462, 7.013], [10.002, 3.299, 9.208], [9.36, 5.315, 11.62], [6.522, 9.788, 11.192], [3.552, 1.296, 5.692], [1.809, 5.321, 6.711], [2.563, 2.198, 11.19], [9.44, 5.14, 6.26], [1.423, 5.681, 8.264], [2.34, 0.419, 6.326], [8.297, 4.125, 11.443], [8.935, 7.883, 5.592], [7.305, 10.165, 7.178], [1.778, 10.299, 10.284], [6.824, 4.548, 11.816], [4.047, 4.688, 8.405], [1.264, 8.144, 6.091], [5.156, 1.198, 7.71], [0.493, 4.634, 5.99], [6.272, 7.863, 9.461], [5.588, 0.623, 11.07], [0.161, 1.536, 11.668], [9.471, 5.82, 7.738], [0.996, 1.225, 5.92], [10.416, 8.448, 5.187], [7.992, 7.535, 11.357], [2.024, 6.709, 5.844], [6.22, 2.295, 5.582], [6.49, 9.203, 6.129], [7.465, 2.416, 7.898], [5.609, 8.139, 6.985], [10.214, 7.057, 9.911], [2.268, 9.375, 5.804], [0.774, 3.658, 9.986], [5.518, 10.246, 5.395], [4.893, 5.655, 22.483], [3.213, 3.55, 17.038], [7.377, 10.904, 20.716], [8.852, 3.904, 22.102], [1.976, 9.349, 17.446], [6.083, 9.108, 18.915], [3.71, 5.78, 18.284], [2.127, 3.901, 20.717], [4.895, 9.153, 22.48], [7.374, 3.905, 20.72], [10.1, 3.913, 20.515], [4.895, 2.154, 22.48], [4.474, 4.006, 13.425], [6.262, 5.655, 21.01], [4.853, 10.906, 20.523], [3.016, 0.694, 17.654], [5.842, 7.427, 14.118], [2.128, 7.401, 20.719], [2.453, 2.149, 22.53], [10.147, 2.156, 22.469], [5.826, 4.082, 16.84], [1.014, 5.651, 21.002], [9.341, 5.596, 17.22], [7.707, 9.155, 22.531], [2.452, 5.649, 22.532], [0.692, 2.21, 18.715], [2.675, 7.299, 13.535], [5.727, 2.154, 18.732], [9.758, 4.844, 15.045], [1.017, 9.15, 20.999], [4.849, 7.406, 20.524], [6.216, 5.54, 18.856], [3.475, 9.042, 18.813], [7.45, 9.798, 14.877], [4.882, 10.663, 18.37], [2.621, 1.497, 14.998], [7.62, 7.765, 15.088], [1.018, 2.15, 20.999], [7.708, 2.153, 22.53], [0.842, 6.018, 15.28], [6.197, 2.357, 14.899], [1.775, 2.012, 16.771], [4.666, 4.061, 18.488], [2.453, 9.152, 22.53], [5.748, 0.644, 16.668], [7.376, 7.404, 20.72], [2.13, 10.902, 20.714], [9.275, 10.394, 15.543], [7.001, 6.903, 16.736], [4.871, 8.585, 16.636], [10.146, 5.656, 22.476], [10.165, 3.977, 18.405], [10.148, 9.153, 22.471], [8.853, 7.402, 22.103], [4.848, 3.909, 20.525], [10.1, 7.405, 20.514], [7.706, 5.654, 22.533], [3.598, 3.9, 22.109], [8.854, 10.902, 22.1], [6.265, 2.153, 21.008], [10.103, 10.905, 20.514], [3.6, 10.9, 22.106], [0.66, 9.302, 18.819], [6.977, 2.203, 16.821], [0.542, 10.87, 16.667], [2.11, 5.525, 16.856], [3.599, 7.4, 22.109], [6.266, 9.154, 21.008], [3.991, 7.901, 15.031], [8.153, 3.534, 18.296], [1.076, 5.368, 18.665], [4.737, 7.583, 18.372], [10.047, 0.462, 18.54], [8.069, 3.935, 15.796], [7.508, 5.154, 17.311], [4.562, 3.741, 15.338], [2.066, 10.616, 12.84], [2.015, 9.327, 15.155], [4.605, 6.25, 11.873], [2.541, 7.489, 16.817], [9.625, 8.463, 15.411], [6.44, 6.343, 12.548], [3.434, 5.578, 13.054], [4.224, 9.88, 14.215], [6.088, 3.002, 13.022], [3.71, 5.679, 15.223], [8.429, 6.166, 14.177], [8.541, 0.928, 17.136], [5.828, 0.422, 14.593], [0.561, 3.7, 16.509], [0.786, 7.774, 14.278]]}, "run_times": ["melt and quench of 2 cells with the learned potential PET-MAD, 64 runs (163 atoms): 2,509 to 5,820 s each on 4 vCPUs (AMD EPYC, Intel Xeon).", "r²SCAN relaxation, 128 runs (163 atoms): 96 to 949 s each on 16 vCPUs (AMD EPYC, Intel Xeon).", "HSE06 single point, 4 runs (163 atoms): 372 to 1,101 s each on 16 vCPUs (AMD EPYC, Intel Xeon)."]}